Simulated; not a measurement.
{"formula": "AgFe(SeO3)2", "space_group": "Pna2_1", "property": "electric field gradients and quadrupole couplings", "method": {"name": "r²SCAN+U (U = 2.5 eV on Fe)", "program": "dft", "known_error": "In our tests on 74 crystals, none a known magnet or with a U, 83 quadrupole couplings lay typically 10% from the measured ones, but small ones can be far off, and in four salts with nearly degenerate d orbitals Fe's Mössbauer splittings were mostly 1.6 to 3 times too large."}, "notes": ["The gradients are for atoms at rest. Vzz is the tensor's principal value of largest size. A coupling is the size of eQVzz/h, for the isotope's tabulated quadrupole moment Q (Stone, IAEA, INDC(NDS)-0833, 2021). A site's number counts its element's sites in the structure's order.", "The gradients are those of the magnetic state, whose order, uneven filling of the orbitals or slight distortion can give a site a gradient or an asymmetry that the structure's symmetry forbids. Where it makes a site's atoms differ, the largest is given. An NQR line leaves out the hyperfine field of that order, which would split it.", "The remaining notes are on the crystal's structure and ground state.", "In our tests on oxides, the gap in r²SCAN with a U missed measured ones by 0.5 eV on average, and was about as often too wide as too narrow.", "r²SCAN+U can choose the wrong magnetic order, or give one to a crystal that really has none."], "caution": "Some of these results are doubtful; see the notes after them.", "values": {"sites": {"Ag": {"Vzz_1e21_V_per_m2": -6.49, "asymmetry": 0.99}, "Fe": {"Vzz_1e21_V_per_m2": -1.56, "asymmetry": 0.35}, "Se1": {"Vzz_1e21_V_per_m2": -32.5, "asymmetry": 0.06}, "Se2": {"Vzz_1e21_V_per_m2": -31.8, "asymmetry": 0.09}, "O1": {"Vzz_1e21_V_per_m2": 14.1, "asymmetry": 0.4, "Vzz_axis": "towards a neighbouring Se", "isotope": "17O", "quadrupole_coupling_size_MHz": 8.7, "highest_NQR_line_MHz": 2.54}, "O2": {"Vzz_1e21_V_per_m2": 13.6, "asymmetry": 0.19, "Vzz_axis": "towards a neighbouring Se", "isotope": "17O", "quadrupole_coupling_size_MHz": 8.4, "highest_NQR_line_MHz": 2.5}, "O3": {"Vzz_1e21_V_per_m2": 13.9, "asymmetry": 0.23, "Vzz_axis": "towards a neighbouring Se", "isotope": "17O", "quadrupole_coupling_size_MHz": 8.59, "highest_NQR_line_MHz": 2.55}, "O4": {"Vzz_1e21_V_per_m2": 13.9, "asymmetry": 0.45, "Vzz_axis": "towards a neighbouring Se", "isotope": "17O", "quadrupole_coupling_size_MHz": 8.6, "highest_NQR_line_MHz": 2.49}, "O5": {"Vzz_1e21_V_per_m2": 13.6, "asymmetry": 0.32, "Vzz_axis": "towards a neighbouring Se", "isotope": "17O", "quadrupole_coupling_size_MHz": 8.42, "highest_NQR_line_MHz": 2.48}, "O6": {"Vzz_1e21_V_per_m2": 13.9, "asymmetry": 0.34, "Vzz_axis": "towards a neighbouring Se", "isotope": "17O", "quadrupole_coupling_size_MHz": 8.62, "highest_NQR_line_MHz": 2.53}}}, "structure": {"cell": {"a": 13.939, "b": 5.279, "c": 7.684}, "sites": [["Ag", "4a", 0.1202, 0.1247, 0], ["Fe", "4a", 0.1263, 0.7949, 0.4857], ["Se", "4a", 0.0276, 0.3071, 0.6689], ["Se", "4a", 0.2218, 0.2763, 0.3058], ["O", "4a", 0.0109, 0.5821, 0.5554], ["O", "4a", 0.037, 0.0953, 0.5004], ["O", "4a", 0.0869, 0.7585, 0.2314], ["O", "4a", 0.164, 0.8396, 0.7403], ["O", "4a", 0.2145, 0.4895, 0.4752], ["O", "4a", 0.2396, 1.0012, 0.4145]], "relaxed_in": "r²SCAN+U (U = 2.5 eV on Fe)", "starting_structure": "a measured one from the Crystallography Open Database"}, "ground_state": {"method": "r²SCAN+U", "program": "dft", "energy_above_hull_meV_per_atom": 0, "magnetic_order": "antiferromagnetic"}, "notes_on_the_results": {"notes": ["By Löwdin's projections, O1's p orbital along the axis of Vzz holds 1.42 electrons, and the two across it 1.81 each on average; O4's p orbital along the axis of Vzz holds 1.41 electrons, and the two across it 1.80 each on average; O6's p orbital along the axis of Vzz holds 1.42 electrons, and the two across it 1.80 each on average. These counts move charge from anions to cations, so they compare only between sites with like neighbours, and to about 0.03 electron. In our tests such counts followed large changes of a gradient, but not always those of about 10%.", "Where the asymmetry is near 1, Vzz's sign and axis say little."]}, "run_times": {"this_property": ["r²SCAN+U single point with electric field gradients (40 atoms, 72 k-points, spin-polarised): 1.9 min on 16 vCPUs (AMD EPYC).", "r²SCAN+U single point (40 atoms, 72 k-points, spin-polarised): 3.1 min on 16 vCPUs (AMD EPYC).", "Together these used 79 vCPU-minutes."]}}